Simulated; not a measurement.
{"fragment": "HI", "formula": "HI", "covered_by": "(Cp)*, 3 in the cell, or 1.9 a nm²", "abbreviations": {"Cp": "cyclopentadienyl, C5H5"}, "face": "Ir(111)", "about": "Part of a network of reactions for the thermal atomic layer deposition of Ir on itself. The slab was cut from the crystal at rev-vdW-DF2's lattice (a = 3.859 Å), and is 11.1 Å thick, with its lowest 67% of atoms held. In rev-vdW-DF2's tests of this slab with Cl, CO and an adatom, a finer k-mesh than the energies' moved an energy of adsorption by up to 0.02 eV (1.0%), a wider cell (where the site was the same) by 0.05 eV (2.3%), and more held layers by 0.06 eV (2.9%), where the percentages are of those energies' mean size.", "method": "Plane-wave PAW DFT in our DFT code. rev-vdW-DF2 made the structures and vibrations, from starts that learned potentials proposed, and r²SCAN+rVV10, optB88-vdW and RPBE are single points on those structures. optB88-vdW is close kin to rev-vdW-DF2, so their agreement shows little. RPBE has no dispersion, so it binds large fragments too weakly, to the slab and to each other. A star marks what is adsorbed. Energies are electronic, with no zero-point energy unless they say so. PET-MAD ran with D3 dispersion. The slab is Ir150, with its lowest 100 atoms held, in a cell of 1.61 nm² by 30 Å, with a dipole correction. Its k-mesh is 2×2 shifted for structures and 3×3 shifted for energies, which are extrapolated from a Gaussian smearing of 0.2 eV. Each energy had a search for lower electronic states. rev-vdW-DF2's also tested for a magnet, and the other methods have spin only where it found one. In a bond or a structure the slab's atoms are marked (s) and the layer's (l), and z is from the slab's highest atom under the layer alone. Atoms count as bonded within 1.22 times the sum of their covalent radii plus 0.1 Å, and hollows of different stacking aren't told apart. Wavenumbers are with the slab held still, so by the reduced mass the stretch of a bond to one of its atoms is too low, by up to about half where that atom is much the lighter. The layer is held still too, so the stretch of a heavy atom's bond to one of its light atoms can be several times too low. The layer's copies are spectators, and whatever the equation names is added to them. Every structure has that same count, which stay whole on the slab but are arranged anew, and its energy is taken against the layer alone, as its own search arranged it, which needn't be the lowest way. What is added can squeeze the spectators into the rest of a small cell, which can cost more than on a wide face at this coverage. Only a metal atom that is added, bare or in a complex, may bond to spectators, and not if one of its ligands is their like. Any other bond to one counts as another species, and so as another step. Whether such a layer would form, or last at a process's temperature, isn't tested here.", "the_layer_alone_in_rev-vdW-DF2": {"copies_by_their_bonds": {"C to 1 Ir (×5)": 3}}, "known_errors": ["Against 9 binding energies of H, O and small molecules on Ru, Rh and Ir, derived from measurements, the mean absolute error was 0.33 eV (29% of the mean size) in rev-vdW-DF2, 0.49 (43%) in r²SCAN+rVV10, 0.33 (29%) in optB88-vdW and 0.29 (25%) in RPBE. In rev-vdW-DF2, all of them were too strong. RPBE's error is mostly that of NH₃ and two alkanes, which it binds too weakly or not at all. In rev-vdW-DF2, 7 differences between them of over 0.2 eV (0.61 on average) were 25% off, and 100% had the right sign. So rev-vdW-DF2 missed our pass mark (0.2 eV and 25%, with differences under 50% off and 85% right in sign). Trends between faces are barely tested. No measured case had a halogen, a precursor or a large ligand, or was on Mo or a compound.", "That check is of clean faces. Among spectators only two values were checked, water's binding among O on Ru and CO's barrier to burning among O on Rh (with 0.44 of a layer, against the measured 0.5), and the mean absolute error was 0.18 eV (20% of the mean size) in rev-vdW-DF2, 0.33 (37%) in r²SCAN+rVV10, 0.18 (21%) in optB88-vdW and 0.27 (30%) in RPBE. These are too few for a pass.", "A lower arrangement may exist. A fragment that is no step's reactant has seldom had such a start.", "Of 161 random states and tops on covered faces, a search twice as long from another seed found one lower by over 0.1 eV for 29 (18%), by 1.12 eV at most, and only a higher one for 25. It found one for 1 of the 2 that had none.", "In 14 random cases with no spin in the narrower cells, VASP's r²SCAN+rVV10 gave the saddles' heights over their two ends within 0.008 eV of this program's on average (1.0% of their mean size), and 0.04 eV at worst."], "search": "The learned potential PET-MAD relaxed 56 starts, and then 32 changes to the lowest. Some were set aside, as it broke up (38 starts). Another learned potential relaxed the lowest again. DFT relaxed 4 of the proposed structures.", "reaction": "HI(g) → HI*", "its_energy_eV": {"covered": {"rev-vdW-DF2": -0.48, "r²SCAN+rVV10": -0.55, "optB88-vdW": -0.54, "RPBE": 0.07, "range": "0.62 eV, 151% of their mean size (0.07 eV without RPBE)", "signs": "differ, but only by RPBE's"}, "clean": {"rev-vdW-DF2": -0.71, "r²SCAN+rVV10": -0.86, "optB88-vdW": -0.7, "RPBE": -0.08}}, "rise_from_the_clean_face_eV": {"rev-vdW-DF2": 0.23, "r²SCAN+rVV10": 0.31, "optB88-vdW": 0.16, "RPBE": 0.16, "range": "0.15 eV, 70% of their mean size (0.15 eV without RPBE)", "signs": "agree"}, "in_rev-vdW-DF2": {"bonded": "no bond to the slab", "bonded_on_the_clean_face": "I to 1 Ir", "bonds_to_the_slab_Å": "none, and the nearest contact is 3.51 Å", "own_bonds_Å": {"I1–H2": 1.67}, "bader_charge_e": -0.04, "bader_charges_e": {"I1": 0.07, "H2": -0.11}, "work_function_eV": {"the_layer_alone": 4.1, "with_it": 4.12}, "wavenumbers_cm-1": "20 24 38 230 244 1968", "to_the_nearest_spectators_Å": ["I1–H(l) 3.35", "I1–H(l) 3.36", "I1–H(l) 4.90"], "structure_Å": "I1 0.00 0.00 3.04; H2 -0.04 -0.03 4.71; H(l) -1.69 -2.83 2.48; H(l) -3.31 -0.03 2.48; H(l) 3.49 -3.38 2.41"}, "notes": ["Some of the clean face's values are from a cell of another width.", "HI* is bound differently on the clean face (I to 1 Ir), so the two faces' values are of unlike states."], "doubts": ["Some of these results are doubtful; see the notes after them."], "notes_on_the_results": {"doubts": ["In rev-vdW-DF2 2 of 4 starts of HI* on the clean face didn't stay as they were. The lowest of those became H* + I*, 1.78 eV below the given state, which may be short-lived."]}, "run_times": ["a search for a fragment's layers with the learned potential PET-MAD (230 atoms): 4,885 s on 16 vCPUs (AMD EPYC).", "anneals by molecular dynamics, and relaxations with a learned potential, and not DFT (180 atoms): 146 s on one shared H100.", "relaxations with a learned potential, and not DFT, 2 runs (180 to 182 atoms): 1 s each on one shared H100.", "rev-vdW-DF2 relaxation of a slab in our DFT code, 9 runs (180 to 182 atoms): 257 to 478 s each on 16 vCPUs (AMD EPYC, Intel Xeon).", "a run of our DFT code that needed more memory, 4 runs (180 to 182 atoms): 264 to 465 s each on 16 vCPUs (AMD EPYC, Intel Xeon).", "rev-vdW-DF2 single point on a slab in our DFT code, with a search for lower electronic states, 4 runs (180 to 182 atoms): 811 to 3,662 s each on 32 vCPUs (AMD EPYC, Intel Xeon).", "a search for a fragment's poses with the learned potential PET-MAD (152 atoms): 255 s on 16 vCPUs (AMD EPYC).", "a search for a fragment's poses among spectators with the learned potential PET-MAD (182 atoms): 563 s on 16 vCPUs (Intel Xeon).", "r²SCAN+rVV10 single point on a slab in our DFT code, with a search for lower electronic states, 3 runs (180 to 182 atoms): 746 to 1,162 s each on 16 vCPUs (AMD EPYC, Intel Xeon).", "optB88-vdW single point on a slab in our DFT code, with a search for lower electronic states, 3 runs (180 to 182 atoms): 295 to 506 s each on 16 vCPUs (AMD EPYC, Intel Xeon).", "RPBE single point on a slab in our DFT code, with a search for lower electronic states, 3 runs (180 to 182 atoms): 235 to 327 s each on 16 vCPUs (AMD EPYC, Intel Xeon).", "rev-vdW-DF2 single point on a slab in our DFT code, with a search for lower electronic states, 2 runs (180 atoms): 118 to 182 s each on 16 vCPUs (AMD EPYC, Intel Xeon).", "rev-vdW-DF2 force constants of an adsorbate by finite differences in our DFT code (182 atoms): 1,033 s on 16 vCPUs (AMD EPYC)."]}